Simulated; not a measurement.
{"material": "I4/mcm V₅Si₃(101) on P6₃/m Nb₃S₄(10-10)", "family": "joints between two conductors", "design": {"substrate": "Nb3S4", "film": "V5Si3", "fit": 1}, "method": "One abrupt interface between two stoichiometric slabs in vacuum, at 0 K, with the film strained to the substrate. Indices are on the axes of each space group's standard setting. Each crystal was relaxed beforehand in r²SCAN+rVV10 in VASP. The learned potential PET-MAD ranked its faces and endings, and with D3 chose the arrangement, and but for magnetic metals and some other magnets set the film's thinning and inner displacements and each slab's far face, which DFT holds as they are. r²SCAN+rVV10 in our DFT code (PAW, 480 eV, dipole correction) relaxed up to 6 Å on each side of the interface, and the same atoms of each slab alone, for up to three pairs of endings. The values are those of the pair with the highest work of separation less the cost of its two cuts, which is the potential's less what the bare slabs gain in DFT.", "check_against_measurements": {"summary": "The works were compared with published values for 30 pairs. The 6 pairs of solid elements, whose values rest on estimated surface energies, were 0.27 J/m² off (root mean square), but the 24 of a metal on a carbide, nitride or boride, mostly measured as liquid drops and then raised by 28% (the median by which the solid metals' calculated surface energies exceed their liquids' measured surface tensions), were 1.3 J/m² too high on average, and their differences hardly beat predicting none (1.15 against 1.26 J/m²). The work functions of 41 faces, nearly all of elements, were 0.31 eV off, and 0.11 eV too low on average. Works between other compounds, and the distance, are unchecked. About a fifth of the library was added after this comparison: most of its magnets, ordered alloys and semimetals, every crystal of over 24 atoms, and those with Pr, Nd or a noble gas.", "properties": {"work of separation": {"bar": "missed, with an error in a change of 1.18 J/m², against a bar of 0.45 and 1.44 for predicting no change", "least_change_taken_as_resolved": "1.45 J/m²"}, "contact potential": {"bar": "missed, with an error in a change of 0.41 eV, against a bar of 0.30 and 0.82 for predicting no change", "least_change_taken_as_resolved": "0.45 eV"}}}, "warnings": ["Nothing tests how far the two crystals would react in time, or whether this interface could be grown. Other faces, endings or oxygen contents can give very different values."], "substrate": {"formula": "Nb3S4", "space_group": "P6_3/m", "lattice_lengths_A": [9.586, 9.586, 3.385], "face": "(10-10)", "cells_in_the_ending": 1, "outer_planes_before_relaxing": "Nb, S at 0.5 Å, S at 1.4 Å, Nb at 1.9 Å", "on_the_relaxed_bare_face": "each element's outermost atom lies at a depth of 0.0 Å for Nb and 0.2 Å for S", "bare_work_function_eV": 3.64}, "film": {"formula": "V5Si3", "space_group": "I4/mcm", "lattice_lengths_A": [9.34, 9.34, 4.69], "face": "(101)", "cells_in_the_ending": 1, "outer_planes_before_relaxing": "VSi, V₂Si at 0.4 Å, Si at 0.7 Å, V at 1.1 Å", "on_the_relaxed_bare_face": "each element's outermost atom lies at a depth of 0.0 Å for Si and 0.3 Å for V", "note": "The lattice lengths are the unstrained crystal's, and the bare levels the strained film's.", "bare_work_function_eV": 4.37}, "fit": "2 cells of V₅Si₃(101) on 3 of Nb₃S₄(10-10), with [010] along [1-210], in 97.3 Å² and 180 atoms; the film is strained by +2.6% and −2.8% in the plane and +0.6% along its normal", "values": {"work_of_separation_J_per_m2": 2.43, "shortest_distance_across_A": 2.25, "contact_potential_eV": 0.73}, "standard_errors": {"work_of_separation_J_per_m2": 0.02, "contact_potential_eV": 0.26, "shortest_distance_across_A": 0.02}, "definitions": {"work_of_separation_J_per_m2": "The energy to part the interface into two relaxed slabs, with the film still strained.", "shortest_distance_across_A": "The shortest distance between an atom of the substrate and one of the film.", "contact_potential_eV": "The film's work function less the substrate's, on the bare faces that join.", "standard_errors": "Rough allowances for tied endings, a field in a slab, charge in r²SCAN's bands or a semimetal's gap on the k-mesh. They aren't statistical, and leave out the method's own error."}, "search": ["the learned potential PET-MAD, with D3's dispersion, relaxed 96 placings of 6 pairs of endings, and has a work of separation of 2.79 J/m² for this one", "Nb₃S₄ ends, before relaxing and in one cell of its face, in Nb, S at 0.5 Å, S at 1.4 Å, Nb at 1.9 Å", "V₅Si₃ ends, before relaxing and in one cell of its face, in VSi, V₂Si at 0.4 Å, Si at 0.7 Å, V at 1.1 Å"], "other_endings": ["in the same DFT with V₅Si₃ ending in V, V at 0.6 Å, VSi at 1.1 Å, V₂Si at 1.4 Å, which ranks 0.02 J/m² behind: contact potential +0.21 eV and work of separation 2.39 J/m², with a bare work function of 3.85 eV for V₅Si₃ and V–S nearest across (its joined cell's furthest atom, of S, moved 1.16 Å; less sure, for the start of a reaction or of mixing)", "in the same DFT with V₅Si₃ ending in V, VSi at 0.5 Å, V₂Si at 0.8 Å, Si at 1.1 Å, which ranks 0.16 J/m² behind: contact potential +0.68 eV and work of separation 2.12 J/m², with a bare work function of 4.32 eV for V₅Si₃ and V–S nearest across (its joined cell's furthest atom, of V, moved 0.56 Å)", "another pair of endings ties with the first, in this ranking or in the potential's alone, so its values could have come first"], "bonding": "shortest distance across 2.25 Å (V–S, the film's atom first); contacts within 1.17 times their covalent radii and 0.7 Å of both atoms' shortest: V–S 5.1 per nm² at 2.25–2.72 Å, Si–Nb 8.2 per nm² at 2.51–3.09 Å, V–Nb 8.2 per nm² at 2.66–3.22 Å", "structure": {"cell_A": [[0.0, 9.586, 0.0], [-10.154, 0.0, 0.0], [0.0, 0.0, 43.2]], "symbols": "S S S Nb Nb Nb Nb S S S Nb S S Nb S S S Nb Nb Nb Nb S S S Nb S S Nb S S S Nb Nb Nb Nb S S S Nb S S Nb S S S Nb Nb Nb Nb S S S Nb S S Nb S S S Nb Nb Nb Nb S S S Nb S S Nb S S S Nb Nb Nb Nb S S S Nb S S Nb V V Si V V Si V Si V V Si V V Si V Si V V Si V V Si V Si V V Si V V Si V Si V V Si V V Si V Si V V Si V V Si V Si V V Si V V Si V Si V V Si V V Si V Si V V Si V V Si V Si V V Si V V Si V Si V V Si V V Si V Si V V Si V V Si V Si", "substrate_atoms": 84, "positions_from_the_learned_potential_A": [[-4.23, 1.79, 7.52], [-5.92, 4.77, 7.8], [-5.92, 8.28, 8.01], [-4.23, 6.55, 8.43], [-5.92, 1.14, 9.14], [-4.23, 3.45, 9.3], [-5.92, 7.57, 10.43], [-4.23, 5.77, 10.7], [-4.23, 9.51, 10.69], [-5.93, 2.8, 10.97], [-5.92, 0.68, 12.52], [-5.92, 7.82, 12.98], [-4.23, 1.76, 13.93], [-4.23, 8.91, 14.39], [-4.23, 6.72, 15.84], [-5.92, 0.0, 16.22], [-5.92, 3.69, 16.32], [-4.23, 1.93, 16.55], [-5.93, 6.03, 17.47], [-4.24, 8.34, 17.71], [-5.96, 2.84, 18.66], [-4.24, 1.11, 18.91], [-4.26, 4.74, 18.96], [-5.92, 7.63, 19.35], [-5.99, 5.4, 20.72], [-6.1, 3.08, 21.61], [-4.26, 6.44, 22.04], [-4.17, 4.04, 22.82], [-0.85, 1.79, 7.52], [-2.54, 4.77, 7.8], [-2.54, 8.28, 8.01], [-0.84, 6.55, 8.43], [-2.54, 1.14, 9.14], [-0.85, 3.45, 9.3], [-2.54, 7.57, 10.43], [-0.85, 5.77, 10.7], [-0.85, 9.51, 10.69], [-2.54, 2.8, 10.97], [-2.54, 0.68, 12.52], [-2.54, 7.82, 12.98], [-0.85, 1.76, 13.93], [-0.85, 8.91, 14.39], [-0.85, 6.72, 15.84], [-2.54, 0.0, 16.22], [-2.54, 3.69, 16.32], [-0.85, 1.93, 16.55], [-2.54, 6.04, 17.47], [-0.86, 8.34, 17.71], [-2.52, 2.85, 18.66], [-0.83, 1.09, 18.9], [-0.8, 4.79, 18.95], [-2.56, 7.66, 19.34], [-2.54, 5.47, 20.64], [-2.43, 3.04, 21.35], [-0.93, 6.83, 21.98], [-0.75, 4.44, 22.55], [-7.61, 1.79, 7.52], [-9.31, 4.77, 7.8], [-9.31, 8.28, 8.01], [-7.61, 6.55, 8.43], [-9.31, 1.14, 9.14], [-7.62, 3.45, 9.3], [-9.31, 7.57, 10.43], [-7.62, 5.77, 10.7], [-7.62, 9.51, 10.69], [-9.31, 2.8, 10.97], [-9.31, 0.68, 12.52], [-9.31, 7.82, 12.98], [-7.62, 1.76, 13.93], [-7.62, 8.91, 14.39], [-7.62, 6.72, 15.84], [-9.31, 0.0, 16.22], [-9.31, 3.69, 16.32], [-7.62, 1.93, 16.55], [-9.3, 6.05, 17.47], [-7.59, 8.34, 17.71], [-9.29, 2.85, 18.66], [-7.62, 1.07, 18.9], [-7.63, 4.77, 18.95], [-9.3, 7.7, 19.32], [-9.23, 5.6, 20.7], [-9.24, 3.04, 21.52], [-7.51, 6.8, 22.01], [-7.79, 4.49, 22.98], [-3.77, 4.42, 35.68], [-5.02, 8.97, 35.21], [-0.78, 8.13, 35.06], [-6.3, 5.79, 34.62], [-9.13, 6.53, 34.7], [-3.98, 6.7, 34.92], [-1.64, 5.82, 34.4], [-2.09, 3.34, 34.29], [-2.89, 8.74, 33.88], [-4.12, 4.49, 33.4], [-4.84, 0.23, 32.87], [-5.34, 7.32, 32.69], [-8.09, 6.61, 32.6], [-3.05, 6.6, 32.6], [-0.69, 7.31, 32.45], [-6.21, 5.0, 32.16], [-1.89, 4.48, 31.82], [-3.13, 8.75, 31.2], [-3.87, 3.42, 30.87], [-4.35, 5.9, 30.57], [-7.1, 6.59, 30.48], [-2.02, 6.62, 30.48], [-9.83, 5.89, 30.38], [-5.24, 8.2, 30.11], [-0.89, 8.74, 29.72], [-2.13, 4.47, 29.13], [-2.85, 0.24, 28.73], [-3.34, 7.35, 28.51], [-6.11, 6.64, 28.39], [-0.98, 6.62, 28.41], [-3.75, 2.54, 28.28], [-4.27, 5.03, 28.06], [-4.99, 9.26, 27.65], [-1.12, 8.74, 27.01], [-1.84, 3.41, 26.66], [-2.37, 5.94, 26.57], [-5.07, 6.63, 26.29], [-10.15, 6.62, 26.29], [-7.84, 5.86, 26.21], [-3.22, 8.26, 25.9], [-4.04, 3.87, 25.73], [-5.33, 9.22, 25.0], [-5.97, 4.96, 24.75], [-1.35, 7.19, 24.33], [-4.03, 6.64, 24.26], [-9.18, 6.47, 24.13], [-6.87, 7.32, 24.23], [-2.35, 4.92, 24.43], [-8.85, 9.21, 35.68], [-10.1, 4.17, 35.21], [-5.86, 3.34, 35.06], [-1.22, 1.0, 34.62], [-4.05, 1.74, 34.7], [-9.06, 1.9, 34.92], [-6.72, 1.02, 34.4], [-7.17, 8.13, 34.29], [-7.97, 3.95, 33.88], [-9.2, 9.28, 33.4], [-9.91, 5.02, 32.87], [-0.27, 2.53, 32.69], [-3.01, 1.82, 32.6], [-8.13, 1.81, 32.6], [-5.76, 2.51, 32.45], [-1.13, 0.21, 32.16], [-6.96, 9.28, 31.82], [-8.21, 3.95, 31.2], [-8.95, 8.21, 30.87], [-9.43, 1.1, 30.57], [-2.02, 1.8, 30.48], [-7.1, 1.83, 30.48], [-4.75, 1.1, 30.38], [-0.16, 3.41, 30.11], [-5.97, 3.95, 29.72], [-7.21, 9.27, 29.13], [-7.94, 5.02, 28.76], [-8.42, 2.53, 28.49], [-0.98, 1.83, 28.35], [-6.09, 1.79, 28.38], [-8.81, 7.34, 28.28], [-9.29, 0.22, 27.94], [-10.03, 4.47, 27.65], [-6.23, 3.9, 27.07], [-7.0, 8.21, 26.69], [-7.44, 1.11, 26.38], [-10.1, 1.81, 26.13], [-5.09, 1.76, 26.26], [-2.72, 1.14, 26.19], [-8.19, 3.37, 25.68], [-9.05, 8.69, 25.38], [-0.07, 4.45, 25.11], [-0.96, 0.17, 24.53], [-6.31, 2.43, 24.19], [-9.24, 1.96, 23.84], [-4.03, 1.65, 24.09], [-1.8, 2.5, 24.19], [-7.43, 0.27, 23.91]], "relaxed_positions_A": [[-4.23, 1.79, 7.52], [-5.92, 4.77, 7.8], [-5.92, 8.28, 8.01], [-4.23, 6.55, 8.43], [-5.92, 1.14, 9.14], [-4.23, 3.45, 9.3], [-5.92, 7.57, 10.43], [-4.23, 5.77, 10.7], [-4.23, 9.51, 10.69], [-5.93, 2.8, 10.97], [-5.92, 0.68, 12.52], [-5.92, 7.82, 12.98], [-4.23, 1.76, 13.93], [-4.23, 8.91, 14.39], [-4.23, 6.72, 15.84], [-5.92, 0.0, 16.22], [-5.92, 3.69, 16.32], [-4.23, 1.93, 16.55], [-5.93, 6.02, 17.47], [-4.24, 8.34, 17.7], [-5.95, 2.85, 18.65], [-4.23, 1.12, 18.93], [-4.25, 4.75, 18.98], [-5.92, 7.65, 19.33], [-5.98, 5.44, 20.7], [-6.1, 3.12, 21.65], [-4.29, 6.52, 22.06], [-4.15, 4.08, 22.81], [-0.85, 1.79, 7.52], [-2.54, 4.77, 7.8], [-2.54, 8.28, 8.01], [-0.84, 6.55, 8.43], [-2.54, 1.14, 9.14], [-0.85, 3.45, 9.3], [-2.54, 7.57, 10.43], [-0.85, 5.77, 10.7], [-0.85, 9.51, 10.69], [-2.54, 2.8, 10.97], [-2.54, 0.68, 12.52], [-2.54, 7.82, 12.98], [-0.85, 1.76, 13.93], [-0.85, 8.91, 14.39], [-0.85, 6.72, 15.84], [-2.54, 0.0, 16.22], [-2.54, 3.69, 16.32], [-0.85, 1.93, 16.55], [-2.54, 6.03, 17.46], [-0.86, 8.35, 17.7], [-2.52, 2.86, 18.66], [-0.84, 1.1, 18.92], [-0.81, 4.79, 18.97], [-2.55, 7.67, 19.32], [-2.56, 5.5, 20.67], [-2.43, 3.07, 21.36], [-0.94, 6.84, 21.99], [-0.76, 4.45, 22.59], [-7.61, 1.79, 7.52], [-9.31, 4.77, 7.8], [-9.31, 8.28, 8.01], [-7.61, 6.55, 8.43], [-9.31, 1.14, 9.14], [-7.62, 3.45, 9.3], [-9.31, 7.57, 10.43], [-7.62, 5.77, 10.7], [-7.62, 9.51, 10.69], [-9.31, 2.8, 10.97], [-9.31, 0.68, 12.52], [-9.31, 7.82, 12.98], [-7.62, 1.76, 13.93], [-7.62, 8.91, 14.39], [-7.62, 6.72, 15.84], [-9.31, 0.0, 16.22], [-9.31, 3.69, 16.32], [-7.62, 1.93, 16.55], [-9.31, 6.04, 17.46], [-7.6, 8.34, 17.7], [-9.3, 2.85, 18.65], [-7.62, 1.09, 18.92], [-7.65, 4.76, 18.97], [-9.3, 7.69, 19.31], [-9.23, 5.61, 20.71], [-9.22, 3.07, 21.59], [-7.5, 6.79, 22.02], [-7.79, 4.51, 23.06], [-3.76, 4.44, 35.76], [-5.01, 8.99, 35.28], [-0.78, 8.15, 35.14], [-6.3, 5.81, 34.7], [-9.12, 6.55, 34.77], [-3.98, 6.72, 34.99], [-1.64, 5.84, 34.48], [-2.08, 3.36, 34.36], [-2.88, 8.76, 33.95], [-4.11, 4.51, 33.48], [-4.83, 0.25, 32.94], [-5.34, 7.34, 32.76], [-8.08, 6.63, 32.68], [-3.04, 6.62, 32.67], [-0.68, 7.33, 32.52], [-6.2, 5.02, 32.23], [-1.88, 4.5, 31.9], [-3.12, 8.77, 31.27], [-3.87, 3.44, 30.95], [-4.35, 5.92, 30.64], [-7.09, 6.61, 30.56], [-2.01, 6.64, 30.56], [-9.82, 5.91, 30.45], [-5.23, 8.22, 30.18], [-0.88, 8.76, 29.8], [-2.12, 4.49, 29.21], [-2.85, 0.25, 28.81], [-3.33, 7.35, 28.57], [-6.1, 6.66, 28.46], [-0.97, 6.64, 28.48], [-3.75, 2.54, 28.35], [-4.25, 5.04, 28.11], [-4.99, 9.28, 27.7], [-1.12, 8.77, 27.08], [-1.85, 3.46, 26.74], [-2.36, 6.0, 26.62], [-5.05, 6.64, 26.36], [-10.14, 6.66, 26.34], [-7.83, 5.9, 26.22], [-3.22, 8.28, 25.96], [-4.05, 3.88, 25.73], [-5.32, 9.22, 25.06], [-5.94, 5.0, 24.79], [-1.34, 7.23, 24.35], [-3.98, 6.65, 24.29], [-9.2, 6.5, 24.16], [-6.89, 7.3, 24.26], [-2.34, 4.95, 24.48], [-8.84, 9.23, 35.76], [-10.09, 4.19, 35.28], [-5.86, 3.36, 35.14], [-1.22, 1.02, 34.7], [-4.04, 1.76, 34.77], [-9.05, 1.92, 34.99], [-6.71, 1.04, 34.48], [-7.16, 8.15, 34.36], [-7.96, 3.97, 33.95], [-9.19, 9.3, 33.48], [-9.91, 5.04, 32.94], [-0.26, 2.55, 32.76], [-3.0, 1.84, 32.68], [-8.12, 1.83, 32.67], [-5.76, 2.53, 32.52], [-1.13, 0.23, 32.23], [-6.96, 9.3, 31.9], [-8.2, 3.97, 31.27], [-8.94, 8.23, 30.95], [-9.43, 1.12, 30.64], [-2.02, 1.82, 30.56], [-7.09, 1.85, 30.56], [-4.74, 1.12, 30.45], [-0.16, 3.43, 30.18], [-5.96, 3.97, 29.8], [-7.2, 9.29, 29.21], [-7.93, 5.03, 28.82], [-8.41, 2.54, 28.54], [-0.98, 1.85, 28.43], [-6.08, 1.81, 28.44], [-8.8, 7.35, 28.36], [-9.29, 0.25, 28.0], [-10.03, 4.5, 27.71], [-6.19, 3.91, 27.11], [-6.99, 8.21, 26.75], [-7.43, 1.14, 26.42], [-10.11, 1.86, 26.21], [-5.08, 1.78, 26.31], [-2.72, 1.18, 26.28], [-8.2, 3.41, 25.8], [-9.04, 8.72, 25.46], [-0.07, 4.47, 25.16], [-0.96, 0.2, 24.61], [-6.3, 2.46, 24.28], [-9.2, 2.0, 23.94], [-4.01, 1.66, 24.15], [-1.78, 2.55, 24.28], [-7.41, 0.26, 23.96]], "largest_force_eV_per_A": 0.051}, "run_times": ["structure search with the learned potential PET-MAD and D3 (180 atoms): 738 s on 16 vCPUs (AMD EPYC).", "r²SCAN+rVV10 relaxation of a slab in our DFT code, 7 runs (84 to 180 atoms): 84 to 676 s each on 16 vCPUs (AMD EPYC, Intel Xeon).", "r²SCAN+rVV10 single point of a slab in our DFT code, 3 runs (180 atoms): 194 to 232 s each on 60 vCPUs (AMD EPYC).", "r²SCAN+rVV10 single point of a slab in our DFT code, 4 runs (84 to 96 atoms): 79 to 122 s each on 16 vCPUs (AMD EPYC)."]}